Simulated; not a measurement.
{"formula": "CaGe4O9", "space_group": "C2", "property": "large polarons", "method": {"name": "r²SCAN, by Fröhlich's model and Feynman's solution of it, from the band masses, the Born charges and the vibrations at Γ", "program": "dft", "known_error": "In our tests on six simple semiconductors and halides, the electrons' coupling lay within 20% of the value that follows from measurements in five (listed by Devreese, arXiv:cond-mat/0004497) and was half of it in CuCl (whose measured phonon we took from memory), and holes, edges of d or f bands and compounds of Pb, Bi or Po weren't tested."}, "notes": ["Masses are in electron masses, at the polar phonons' energy from each band edge, and α is the Fröhlich coupling. The model leaves out short-range forces, which can trap a carrier whatever its α.", "Here k is in the reciprocal vectors of the cell that is given.", "The remaining notes are on the crystal's structure and ground state.", "The gap in r²SCAN is typically 20 to 30% too narrow, by our tests."], "structure": {"cell": {"a": 7.208, "b": 11.119, "c": 4.715, "beta": 116.13}, "sites": [["Ca", "2a", 0, 0, 0], ["Ge", "2a", 0, 0.6865, 0], ["Ge", "2b", 0, 0.5105, 0.5], ["Ge", "4c", 0.2249, 0.286, 0.3173], ["O", "2a", 0, 0.2295, 0], ["O", "4c", 0.1051, 0.8168, 0.8467], ["O", "4c", 0.1441, 0.5718, 0.8755], ["O", "4c", 0.2017, 0.4211, 0.4918], ["O", "4c", 0.2218, 0.6731, 0.4023]], "relaxed_in": "r²SCAN", "starting_structure": "a calculated one from the Open Quantum Materials Database"}, "values": {"electron_frohlich_coupling": 2.05, "electron_polaron_binding_meV": 130, "electron_polaron_mass_m_e": 0.54, "hole_frohlich_coupling": null, "hole_polaron_binding_meV": null, "hole_polaron_mass_m_e": null, "mean_longitudinal_polar_phonon_meV": 62}, "ground_state": {"method": "r²SCAN", "program": "dft", "energy_above_hull_meV_per_atom": 27, "magnetic_order": "none"}, "notes_on_the_results": {"notes": ["ε∞ is 3.27 and ε₀ is 11.6, and 1/ε∞ − 1/ε₀, as a mean over directions, is 0.219. The longitudinal polar modes that screen most lie between 32 and 115 meV. One mean stands for them only roughly.", "Electrons, at Γ: the conductivity mass is 0.37, and α uses ⟨√m⟩² = 0.37. Summed over the polar modes, α is 2.05, and with a mean phonon of 62 meV the length √(ħ/2mω) is 13.0 Å. The polaron is bound by 130 meV, and its mass is 0.54.", "Holes, at a point near k = (0.45, 0, 0.31): the conductivity mass is 6.1, and α uses ⟨√m⟩² = 8.0. Summed over the polar modes, α is 9.60, and with a mean phonon of 62 meV the length √(ħ/2mω) is 2.8 Å. The polaron is bound by 781 meV, and its mass is 1200. With the band's anisotropy, the coupling is taken to add to the polaron's mass as α = 11.23 would in a round band. By direction and band, the masses run from about 3.1 to 14 or more, so one mass stands for them only roughly. The polaron's binding and mass are unsure, since so strongly coupled a carrier may well trap itself and hop, which a large polaron's model doesn't describe. None of these numbers for the holes counts as a value, since in r²SCAN another valley at Γ, or a flat stretch of the band, lies within 0.05 eV of their edge, and the model leaves that out."]}, "run_times": {"this_property": ["r²SCAN DFPT Γ-point phonons, permittivity and Born charges with their ground state (14 atoms, 60 k-points, further k-points of its own for the field's response): 36 s on 16 vCPUs (AMD EPYC).", "r²SCAN single point with band energies, 2 runs (14 atoms, 60 k-points): 18 s (bands at 196 k-points) and 21 s (bands at 105 k-points) on 16 vCPUs (AMD EPYC).", "r²SCAN single point with band energies, 3 runs (14 atoms, 60 k-points): from 12 s to 17 s (both of those: bands at 27 k-points) on 4 vCPUs (AMD EPYC), summing to 42 s.", "Together these used 23 vCPU-minutes."]}}